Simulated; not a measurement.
{"formula": "AlN", "space_group": "P6_3mc", "property": "the elastic constants, and the bulk, shear and Young's moduli", "method": {"name": "small strains, starting from the crystal as relaxed in r²SCAN+rVV10", "program": "our DFT code", "run_in": "r²SCAN+rVV10", "as_run": ["Our DFT code strained the relaxed crystal, in r²SCAN+rVV10."], "in_general": "The cell is strained slightly along each independent direction, its atoms are relaxed, and the elastic constants are read from the stresses, in the ground state's own method and magnetic order. The moduli are Hill's means for a dense polycrystal at 0 K. They say how a perfect crystal gives at first, and nothing of when it yields or breaks. Our DFT code, VASP or ABINIT gives the forces and stresses, and our own scripts fit the constants to them. Outside our DFT code they also relax the atoms, and they correct VASP's stress for its cutoff."}, "notes": ["Our DFT code strained the relaxed crystal, in r²SCAN+rVV10."], "values": {"bulk_modulus_in_GPa": 212, "shear_modulus_in_GPa": 132, "Young's_modulus_in_GPa": 328}, "structure": {"cell": {"a": 3.103, "c": 4.972}, "sites": [["Al", "2b", "1/3", "2/3", 0], ["N", "2b", "1/3", "2/3", 0.3817]], "relaxed_in": "r²SCAN+rVV10", "starting_structure": "a measured one from the Crystallography Open Database"}, "notes_on_the_results": {"notes": ["Elastic constants in GPa (atoms relaxed under strains of about 1%, x along a and y in the plane of a and b): C₁₁ = 410, C₁₂ = 141, C₁₃ = 108, C₃₃ = 384, C₄₄ = 123.", "A polycrystal, by Hill's mean: bulk modulus 212 GPa, shear modulus 132 GPa, Young's modulus 328 GPa, Poisson's ratio 0.24."]}, "run_times": {"this_calculation": ["Our DFT code, r²SCAN+rVV10 relaxation in a fixed cell for the elastic constants, 4 runs (4 atoms, 600 k-points): from 11 s to 23 s (both of those: 4 steps) on 4 vCPUs (Intel Xeon), summing to 73 s."]}}